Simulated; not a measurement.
{"formula": "BaAg4Sn", "space_group": "F-43m", "property": "orbital make-up of the electronic states", "method": {"name": "r²SCAN, with Löwdin's projections of the states", "program": "our DFT code", "known_error": "In our tests on 61 crystals, our DFT code and VASP agreed within 0.05 eV on a centre and 1 point on a share nine times in ten, but another choice of orbitals often changes a share by 10 to 60% of itself, and typically moves a centre by 0.1 eV, or by 0.3 for an early metal's d and 0.7 for a metal's p."}, "notes": ["Our DFT code projects the states on free atoms' orbitals, made orthogonal by Löwdin's method, and our own script averages over energy, so counts and shares are approximate.", "A shell's centre is the mean energy of the middle 80% of its filled states, over all its element's atoms, and its marks are the means around their 10% and 90% points. Its count includes its share of the bonds, so a formally empty shell has one too.", "Energies are from the Fermi level, and states are counted down to −12 eV, or −17 for Ba 5p, Sn 5s and Sn 5p. A shell may have gaps between its marks, so its centre is a mean and needn't be a level. Weight in a distant band can pull a mark far out, and the centre too.", "Densities of states are of both spins, and are converged to about 5%, except beside narrow peaks and in dips. Those at the Fermi level are averaged over about 0.1 eV, so beside a steep edge they take in its tail.", "The empty d shell of Ba is projected on for the shares, and not for the counts.", "The d shell of Ba is wide enough to take in part of the neighbours' states, so its weight at the Fermi level can be too high.", "These states are calculated without spin–orbit coupling, which would split Ba 5p and Sn 5p."], "caution": "Some of these results are doubtful; see the notes after them.", "values": {"filled_shells": {"Ba 5p": {"electrons_per_atom": 6.0, "centre_eV": -13.6, "lower_mark_eV": -13.7, "upper_mark_eV": -12.6}, "Ag 4d": {"electrons_per_atom": 9.9, "centre_eV": -4.72, "lower_mark_eV": -5.7, "upper_mark_eV": -3.8}, "Sn 5s": {"electrons_per_atom": 1.7, "centre_eV": -6.84, "lower_mark_eV": -7.8, "upper_mark_eV": -3.1}, "Sn 5p": {"electrons_per_atom": 3.5, "centre_eV": -1.84, "lower_mark_eV": -5.1, "upper_mark_eV": -0.4}}, "states_at_the_fermi_level_per_eV_per_atom": 0.031, "mean_states_per_eV_per_atom_in_ranges_from_the_fermi_level": {"−1.5 to 0 eV": 0.44, "−0.3 to 0 eV": 0.2, "0 to 0.3 eV": 0.05, "0 to 1.5 eV": 0.29}, "shares_at_the_fermi_level_percent": {"Sn 5p": 29, "Ba 5d": 16, "Sn 5s": 6, "Ag 4d": 5, "the rest": 44}, "states_at_the_fermi_level_per_eV_per_atom_of_its_element": {"Ba 5d": 0.03, "Ag 4d": 0.002, "Sn 5s": 0.012, "Sn 5p": 0.054}}, "structure": {"cell": {"a": 8.166}, "sites": [["Ba", "4a", 0, 0, 0], ["Ag", "16e", 0.6246, 0.6246, 0.6246], ["Sn", "4c", 0.25, 0.25, 0.25]], "relaxed_in": "r²SCAN", "starting_structure": "a calculated one from the Alexandria database"}, "ground_state": {"method": "r²SCAN", "program": "our DFT code", "energy_above_hull_meV_per_atom": 91, "magnetic_order": "none"}, "notes_on_the_results": {"notes": ["Within 1.5 eV of the Fermi level the density of states, per eV and atom and averaged over about 0.1 eV, is highest (0.82) at −1.00 eV. It stays above half of that from −1.23 to −0.83 eV. Within 1.5 eV of the Fermi level it is lowest (0.018) at +0.05 eV.", "The rest of the states lies in shells that aren't named, such as most elements' outer s, or in no orbital, as between the atoms. At the Fermi level it is so large that the named shells are a poor description. Most metals' empty p shells aren't projected on, so their neighbours' counts and shares take in part of that weight.", "The remaining notes are on the crystal's structure and ground state.", "The ground state's bands, in r²SCAN, touch or overlap only slightly, and that functional can close a real gap."]}, "run_times": {"this_property": ["Our DFT code, r²SCAN single point with density of states, 2 runs (6 atoms, 6×6×6 k-mesh, 14×14×14 k-mesh for the density of states): 25 to 30 s each on 4 vCPUs (AMD EPYC).", "Of these, the runs added for the analysis of the shells (methods run: r²SCAN) used 2.0 vCPU-minutes.", "Of these, the runs added for the analysis of the Fermi level (methods run: r²SCAN) used 1.7 vCPU-minutes.", "A calculation may also rest on runs that weren't added for it."]}}